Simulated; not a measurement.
{"formula": "Rb6HCl2F3", "space_group": "C2/m", "property": "band gap", "method": {"name": "HSE06, without phonons or spin–orbit coupling, but for the values that name the coupling", "program": "dft"}, "notes": ["Coordinates of k are in the reciprocal axes of the conventional cell."], "structure": {"cell": {"a": 18.465, "b": 4.204, "c": 8.49, "beta": 103.86}, "sites": [["Rb", "4i", 0.1557, 0, 0.6085], ["Rb", "4i", 0.1708, 0, 0.0576], ["Rb", "4i", 0.4917, 0, 0.2545], ["H", "2a", 0, 0, 0], ["Cl", "4i", 0.3326, 0, 0.6656], ["F", "2c", 0, 0, 0.5], ["F", "4i", 0.3336, 0, 0.1627]], "relaxed_in": "r²SCAN+rVV10", "starting_structure": "a calculated one from the Alexandria database"}, "values": {"band_gap_eV": 4.73, "gap_type": "indirect", "valence_top_at": "zone-boundary point k = (0.5, 0.5, −0.5)", "conduction_bottom_at": "Γ", "least_direct_gap_eV": 5.08, "least_direct_gap_at": "zone-boundary point k = (0, 0, 0.5)", "band_gap_with_spin_orbit_eV": 4.73}, "ground_state": {"method": "r²SCAN+rVV10", "program": "dft", "energy_above_hull_meV_per_atom": 33, "band_gap_eV": 4.01, "magnetic_order": "none"}, "notes_on_the_results": {"notes": ["Spin–orbit coupling doesn't change the gap in r²SCAN on this structure, and so is taken not to change HSE06's."], "on_the_method": {"known_error": "In our tests on ten ionic halides to which it gave 4 to 6 eV, HSE06 was 1.1 to 2.6 eV narrower than the measured band gap."}}, "run_times": {"this_property": ["HSE06 single point with band energies (12 atoms, 25 k-points, bands at 7 k-points): 22 s on 16 vCPUs (Intel Xeon).", "r²SCAN single point, 2 runs (12 atoms): 9 s (36 k-points) and 16 s (135 k-points) on 4 vCPUs (Intel Xeon).", "r²SCAN single point with band energies (12 atoms, 36 k-points, bands at 86 k-points): 10 s on 16 vCPUs (Intel Xeon).", "r²SCAN single point with band energies (12 atoms, 36 k-points, bands at 45 k-points): 19 s on 4 vCPUs (Intel Xeon).", "r²SCAN+SOC single point with band energies (12 atoms, 36 k-points, with a search for the band edges over many further k-points): 18 s on 16 vCPUs (Intel Xeon).", "Together these used 16 vCPU-minutes.", "Of these, the runs added for a study of the band edges with spin–orbit coupling (methods run: r²SCAN, r²SCAN+SOC) used 10 vCPU-minutes.", "A calculation may also rest on runs that weren't added for it."]}}